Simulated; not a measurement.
{"formula": "CrBr2·2H2O", "space_group": "C2/m", "property": "electric field gradients and quadrupole couplings", "method": {"name": "r²SCAN+U+rVV10 (U = 1 eV on Cr)", "program": "dft", "known_error": "In our tests on 74 crystals, none a known magnet or with a U, 83 quadrupole couplings lay typically 10% from the measured ones, but small ones can be far off, and in four salts with nearly degenerate d orbitals Fe's Mössbauer splittings were mostly 1.6 to 3 times too large."}, "notes": ["The gradients are for atoms at rest. Vzz is the tensor's principal value of largest size. A coupling is the size of eQVzz/h, for the isotope's tabulated quadrupole moment Q (Stone, IAEA, INDC(NDS)-0833, 2021).", "The gradients are those of the magnetic state, whose order, uneven filling of the orbitals or slight distortion can give a site a gradient or an asymmetry that the structure's symmetry forbids. Where it makes a site's atoms differ, the largest is given. An NQR line leaves out the hyperfine field of that order, which would split it.", "Our tests had no ²H. Where water or a CH₃, NH₃ or NH₄ group turns, a measured coupling is an average, and can be far smaller.", "The remaining notes are on the crystal's structure and ground state.", "In our tests on oxides, the gap in r²SCAN with a U missed measured ones by 0.5 eV on average, and was about as often too wide as too narrow.", "r²SCAN+U+rVV10 can choose the wrong magnetic order, or give one to a crystal that really has none."], "caution": "The crystal's structure or ground state is in some doubt; see the notes after the results.", "values": {"sites": {"Cr": {"Vzz_1e21_V_per_m2": 4.8, "asymmetry": 0.58, "isotope": "53Cr", "quadrupole_coupling_size_MHz": 17.4, "highest_NQR_line_MHz": 9.18}, "O": {"Vzz_1e21_V_per_m2": -16.3, "asymmetry": 0.55, "isotope": "17O", "quadrupole_coupling_size_MHz": 10.1, "highest_NQR_line_MHz": 2.87}, "H": {"Vzz_1e21_V_per_m2": 3.66, "asymmetry": 0.15, "isotope": "2H", "quadrupole_coupling_size_MHz": 0.253, "highest_NQR_line_MHz": 0.199}, "Br": {"Vzz_1e21_V_per_m2": -8.52, "asymmetry": 0.05, "Vzz_axis": "along b", "isotope": "79Br", "quadrupole_coupling_size_MHz": 63.6, "highest_NQR_line_MHz": 31.8}}}, "structure": {"cell": {"a": 7.602, "b": 8.499, "c": 3.909, "beta": 95.6}, "sites": [["Cr", "2a", 0, 0, 0], ["O", "4g", 0, 0.2376, 0], ["H", "8j", 0.0792, 0.3051, 0.1471], ["Br", "4i", 0.2511, 0, 0.5741]], "relaxed_in": "r²SCAN+U+rVV10 (U = 1 eV on Cr)", "starting_structure": "a calculated one from the Open Quantum Materials Database"}, "ground_state": {"method": "r²SCAN+U+rVV10", "program": "dft", "energy_above_hull_meV_per_atom": 9, "magnetic_order": "ferromagnetic"}, "notes_on_the_results": {"notes": ["By Löwdin's projections, Br's p orbital along the axis of Vzz holds 1.90 electrons, and the two across it 1.83 each on average. These counts move charge from anions to cations, so they compare only between sites with like neighbours, and to about 0.03 electron. In our tests an imbalance of under 0.2 electron followed the gradient poorly.", "The remaining notes are on the crystal's structure and ground state.", "The electrons with a U may settle in several states, and this is the lowest that a search found in this cell."]}, "run_times": {"this_property": ["r²SCAN+U+rVV10 single point with electric field gradients (9 atoms, 384 k-points, spin-polarised): 11 s on 16 vCPUs (AMD EPYC).", "r²SCAN+U+rVV10 single point (9 atoms, 384 k-points, spin-polarised): 17 s on 16 vCPUs (AMD EPYC).", "Together these used 7.5 vCPU-minutes."]}}